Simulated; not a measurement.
{"formula": "Zn2Mo3O8", "space_group": "P6_3mc", "property": "core-level shift in X-ray photoemission", "of": {"line": "Zn 2p", "reference": "zinc, in space group 194"}, "method": {"name": "r²SCAN without a U or spin–orbit coupling, with a core electron taken out of one atom in a supercell of 78 atoms, and the valence electrons relaxed (ΔSCF). Our own script subtracts the reference crystal's result", "program": "VASP 6.6.1, with our DFT code and pydefect 0.10.1 for a charged supercell's images", "known_error": "In our tests on 16 lines of oxides with a gap, 11 shifts were 0.4 to 1.5 eV above the measured ones, by 1.1 on average, and the others, which were Ti's and those of the narrow-gap Bi₂O₂Se, were up to 0.8 below them."}, "notes": ["The hole leaves the supercell charged. The screening part includes a correction of +0.35 eV for its periodic images, with the electrons' permittivity of 4.5 to 7.1 that our DFT code gives in r²SCAN.", "Counted from the valence band's top, as the known error's measurements of such crystals are too, a shift tells as much of that top as of the atom's charge. Counted from the Fermi level, as most spectra are, the line would lie higher by up to that top's real distance from the conduction band. The top is r²SCAN's, whose error differs between kinds of state, so a small shift between two crystals with unlike tops may be the functional's.", "The sites of Zn are numbered as the structure lists them, and a value without a site is the mean over its atoms.", "A positive shift is a higher binding energy than the reference's. The initial-state part is from the level's depth in the ground state, and the screening part is positive where the hole is screened less well than in the reference. Satellites, vibrations and surfaces are left out.", "The level's depth is from the crystal's own cell, and the screening part from two runs of the supercell with the same settings, with the hole and without. There the hole's atom is a species of its own, and the others may have softer PAW files.", "The reference was calculated at its measured structure.", "The remaining notes are on the crystal's structure and ground state.", "In our tests on oxides, the gap in r²SCAN with a U missed measured ones by 0.5 eV on average, and was about as often too wide as too narrow.", "A U works against bonds between atoms of Mo or W, and favours moments in their place: in our tests with r²SCAN, it removed the pairs of MoO₂'s measured structure, and took the real La₂Mo₂O₇ from 9 to 67 meV per atom above the hull. This crystal has such bonds, so its energy above the hull is probably too high."], "structure": {"cell": {"a": 5.773, "c": 9.91}, "sites": [["Zn", "2b", "1/3", "2/3", 0], ["Zn", "2b", "1/3", "2/3", 0.4318], ["Mo", "6c", 0.1454, 0.8546, 0.6982], ["O", "2a", 0, 0, 0.0554], ["O", "2b", "1/3", "2/3", 0.8039], ["O", "6c", 0.1669, 0.8331, 0.3146], ["O", "6c", 0.4882, 0.5118, 0.5831]], "relaxed_in": "r²SCAN+U (U = 2.7 eV on Mo)", "starting_structure": "a measured one from the Crystallography Open Database"}, "values": {"binding_energy_from_the_valence_band_top_eV": 1020.31, "binding_energy_shift_eV": -1.49, "initial_state_part_eV": -3.31, "screening_part_eV": 1.81, "binding_energy_from_the_valence_band_top_by_site_eV": {"Zn1": 1020.38, "Zn2": 1020.23}, "binding_energy_shift_by_site_eV": {"Zn1": -1.42, "Zn2": -1.57}, "initial_state_part_by_site_eV": {"Zn1": -3.18, "Zn2": -3.44}, "screening_part_by_site_eV": {"Zn1": 1.75, "Zn2": 1.87}, "counted_from": "the valence band's top", "reference_counted_from": "the Fermi level"}, "ground_state": {"method": "r²SCAN+U", "program": "our DFT code", "energy_above_hull_meV_per_atom": 94, "magnetic_order": "none"}, "run_times": {"this_property": ["Our DFT code, r²SCAN DFPT permittivity and Born charges with their ground state (26 atoms, 75 k-points, 144-point k-mesh for the field's response in a reduced basis): 2.0 min on 16 vCPUs (AMD EPYC).", "pydefect, image-charge correction: 2 s on 4 vCPUs (Intel Xeon).", "Its runs, timed or not, include those on its reference."]}}